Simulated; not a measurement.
{"formula": "CrNi2Ir2", "space_group": "Immm", "property": "magnetocrystalline anisotropy and orbital moments", "method": {"name": "r²SCAN with spin–orbit coupling, in the projected form, by second variation, summed by tetrahedra", "program": "dft", "known_error": "On 20 ferromagnetic metals in our tests, given their measured structures and orders, it had the measured easy direction for 16 and the anisotropy constant within a factor of two for 10, but another order can reverse its sign. r²SCAN has no unique form for spins that can tilt. On 60 random magnets with small cells, in the DFT code but with smearing, older PAW data and coarser k-meshes, the spin–orbit part in its multicollinear form, which we trust less, differed from the projected form's by a median of 21%, and had the other sign for 6. In the projected form, second variation came within 10% of self-consistent runs for 56 of the 58 of those that had both."}, "notes": ["With so heavy an element, second variation can be a third off a self-consistent result.", "The anisotropy is for 0 K, and includes the dipolar energy. We haven't tested the orbital moments against measurements.", "The remaining notes are on the crystal's structure and ground state.", "r²SCAN puts the magnetic metals Cr, Fe and Co too low in energy beside many of their compounds, so one that has been made can seem unstable, most of all where that element is among its competing phases.", "r²SCAN can give a metal moments that are too large, or that the real one lacks, and can choose the wrong order."], "structure": {"cell": {"a": 2.652, "b": 3.603, "c": 13.059}, "sites": [["Cr", "2a", 0, 0, 0], ["Ni", "4i", 0, 0, 0.2042], ["Ir", "4i", 0, 0, 0.3972]], "relaxed_in": "r²SCAN", "starting_structure": "a calculated one from the Alexandria database"}, "values": {"anisotropy_constant_MJ_per_m3": 4.3, "anisotropy_energy_meV_per_magnetic_atom": 1.7, "easy_axis": "c", "hard_axis": "[1 −0.49 0]", "direction_is_clear_of_the_k_point_error": true, "orbital_moments_μB": {"spins along c": {"Cr": 0.075, "Ni": 0.022, "Ir": 0.001}, "spins along [0.90 1 0]": {"Cr": 0.057, "Ni": 0.033, "Ir": 0.029}}}, "ground_state": {"method": "r²SCAN", "program": "dft", "energy_above_hull_meV_per_atom": 91, "magnetic_order": "antiferromagnetic"}, "notes_on_the_results": {"notes": ["In the calculated order, spins are opposed in all of the Cr–Cr pairs at 2.65 Å and in all at 3.60 Å. The real crystal's pattern can be another.", "Spin–orbit coupling is added to the collinear state by second variation. In r²SCAN the spin moments within atomic spheres are Cr ±2.21, Ni ±0.32 μB. The magnetic atoms are taken to be those of Cr.", "The easiest direction is c. Spins along [0.90 1 0] cost 1.67 meV per magnetic atom more, and along [1 −0.49 0], the hardest, 3.82. The barrier between the first two is K = 4.30 MJ/m³, to within about 0.39 from the k-points and how they are summed. The order has less symmetry than the crystal, and this is for the domain whose spins are reversed by the shortest step along [1 −1 1] and kept by that along [111].", "In meV per magnetic atom, the energy along [0.90 1 0] less that along c is made of +1.36 from spin–orbit coupling in second variation with smearing, +0.30 from removing the smearing and +0.01 from the dipolar fields between the atoms (without a sample's shape). Half the change in each element's spin–orbit energy is Cr −0.05, Ni −0.12, Ir +1.45. That splits what two elements cause together equally between them, and would add up to the first part if second order were exact.", "Orbital moments are means over a site's atoms, projected on orthogonalised (Löwdin) atomic orbitals, in second variation, and positive where parallel to the atom's spin.", "The dipolar part is summed over the spin density of the run without spin–orbit coupling. It leaves out each atom's field on itself, taking an atom to be all the points that lie nearest to it.", "In its projected form, r²SCAN sees the spin density only along the direction that is being tested, so a tilt of the spins away from that direction has no exchange field.", "The finest k-mesh has 9,072 points. The directions' energies are summed on it by tetrahedra, which have no smearing but converge more slowly with the k-mesh. The density, the spin and orbital moments and the elements' shares have a Gaussian smearing of 0.1 eV. The PAW data and the cutoff, of 627 eV, are the defaults of the DFT code."]}, "run_times": {"this_property": ["r²SCAN single point (10 atoms, 336 k-points, spin-polarised): 48 s on 8 vCPUs (Intel Xeon).", "NumPy and SciPy, dipolar sum over the spin density: 7 s on 8 vCPUs (Intel Xeon).", "r²SCAN single point with force-theorem magnetic anisotropy, continued from the converged state, 2 runs (10 atoms, 336 k-points, spin-polarised): 11 min (2,688-point k-mesh for the non-self-consistent bands) and 29 min (9,072-point k-mesh for the non-self-consistent bands) on 8 vCPUs (Intel Xeon).", "Together these used 5.5 vCPU-hours."]}}